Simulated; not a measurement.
{"formula": "C10H16O4", "space_group": "P-1", "property": "effective masses", "method": {"name": "r²SCAN+rVV10 without spin–orbit coupling or phonons, as the bare bands' conductivity masses, averaged over each edge's carriers at 300 K", "program": "The DFT code and BoltzTraP2 26.3.1"}, "notes": ["A carrier's mass is the harmonic mean over directions.", "The distance to the next band is the least at one k-point, among the states within 0.1 eV of the edge.", "Coordinates of k are in the reciprocal axes of the conventional cell.", "The remaining notes are on the crystal's structure and ground state.", "In a crystal of molecules, the gap in r²SCAN+rVV10 was typically 35 to 45% narrower than by G₀W₀ in our tests."], "caution": "Some of these results are doubtful; see the notes after them.", "structure": {"cell": {"a": 6.152, "b": 6.826, "c": 11.084, "alpha": 96.22, "beta": 102.55, "gamma": 99.95}, "sites": [["C", "2i", 0.0257, 0.4574, 0.3326], ["C", "2i", 0.1286, 0.2813, 0.2899], ["C", "2i", 0.1687, 0.7469, 0.1563], ["C", "2i", 0.2066, 0.6492, 0.3762], ["C", "2i", 0.2582, 0.3275, 0.1898], ["C", "2i", 0.2993, 0.7634, 0.0528], ["C", "2i", 0.3268, 0.6998, 0.2726], ["C", "2i", 0.4332, 0.5213, 0.2372], ["C", "2i", 0.4548, 0.2394, 0.8883], ["C", "2i", 0.477, 0.1172, 0.6831], ["H", "2i", -0.0061, 0.1474, 0.2565], ["H", "2i", 0.047, 0.2057, 0.605], ["H", "2i", 0.0521, 0.579, 0.5908], ["H", "2i", 0.0137, 0.6314, 0.1256], ["H", "2i", 0.1092, 0.5184, 0.7432], ["H", "2i", 0.1158, 0.8872, 0.182], ["H", "2i", 0.1419, 0.3411, 0.1024], ["H", "2i", 0.2456, 0.2483, 0.3712], ["H", "2i", 0.2485, 0.022, 0.5243], ["H", "2i", 0.2372, 0.6374, 0.9764], ["H", "2i", 0.3364, 0.6256, 0.4555], ["H", "2i", 0.3464, 0.2064, 0.1688], ["H", "2i", 0.29, 0.9014, 0.0121], ["H", "2i", 0.343, 0.2134, 0.9513], ["H", "2i", 0.4467, 0.501, 0.6788], ["H", "2i", 0.4613, 1.019, 0.3426], ["O", "2i", 0.1189, 0.8166, 0.4202], ["O", "2i", 0.3171, 0.1508, 0.5805], ["O", "2i", 0.3701, 0.0828, 0.7839], ["O", "2i", 0.4347, 0.4284, 0.8519]], "relaxed_in": "r²SCAN+rVV10", "starting_structure": "a measured one from the Crystallography Open Database"}, "values": {"electron_mass_mₑ": 2.2, "electron_masses_by_direction_mₑ": {"at 7° from a": 1.2, "at 25° from [111]": 3.4, "at 4° from [01−1]": 4.6}, "electron_density_of_states_mass_mₑ": 3.1, "effective_density_of_conduction_states_at_300_K_per_cm3": 1.4e+20, "conduction_bottom_at": "zone-boundary point k = (0, 0, 0.5)", "distance_to_the_next_conduction_band_eV": 0.17, "hole_mass_mₑ": 6.7, "hole_masses_by_direction_mₑ": {"at 14° from [110]": 2.9, "at 25° from [1−10]": 17, "at 8° from [011]": 22}, "hole_density_of_states_mass_mₑ": 8.6, "effective_density_of_valence_states_at_300_K_per_cm3": 6.4e+20, "valence_top_at": "near k = (0.39, 0.2, −0.33)", "distance_to_the_next_valence_band_eV": 0.04}, "ground_state": {"method": "r²SCAN+rVV10", "program": "dft", "energy_above_hull_meV_per_atom": 154, "magnetic_order": "none"}, "notes_on_the_results": {"notes": ["The remaining notes are on the crystal's structure and ground state.", "Its volume ends 7% smaller than in the measured structure from which it began. The calculation leaves out thermal and zero-point expansion."], "on_the_method": {"known_error": "We have no test on crystals of molecules or on bands as narrow as its holes', whose masses depend strongly on the functional, and whose real carriers often hop as small polarons."}}, "run_times": {"this_property": ["r²SCAN+rVV10 single point with band energies, 6 runs (60 atoms, 24 k-points): from 5 s (bands at 2 k-points) to 30 s (bands at 320 k-points) on 16 vCPUs (AMD EPYC), summing to 2.2 min.", "BoltzTraP2, band interpolation and Boltzmann transport (60 atoms, 7 bands, 596 irreducible k-points): 6 s on 4 vCPUs (AMD EPYC).", "Together these used 35 vCPU-minutes."]}}